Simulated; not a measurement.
{"formula": "Sc6Rh2Ga", "space_group": "Immm", "property": "Bader charges", "method": {"name": "r²SCAN, with Bader's analysis of the density", "program": "our DFT code", "known_error": "In our tests on over 100 crystals, our DFT code's and VASP's mean charges of an element differed by 0.01 e in the median, and by about 0.3 e at most, in perchlorates, where our DFT code's match a calculation with all the electrons."}, "notes": ["Sites are numbered by element in the order of the structure's list, and are given only where an element's atoms differ by 0.05 e or more.", "A Bader charge is not an oxidation state: in a salt it's usually smaller, and in an alloy it also counts how the atoms share the space.", "Our own script averages the atoms' charges, and gives any maximum of the density on a bond between two like atoms of a non-metal or metalloid to those atoms.", "Electrons between the atoms, as in an electride, count as an atom's unless the density has a maximum there."], "values": {"mean_charges_e": {"Sc": 1.21, "Rh": -2.48, "Ga": -2.31}, "charges_of_unlike_sites_e": {"Sc1": 1.04, "Sc2": 1.25, "Sc3": 1.34, "Rh1": -2.43, "Rh2": -2.52, "Ga1": -2.63, "Ga2": -1.99}, "mean_basin_volumes_Å3": {"Sc": 14.7, "Rh": 30.1, "Ga": 35.2}}, "structure": {"cell": {"a": 8.755, "b": 8.822, "c": 9.53}, "sites": [["Sc", "8l", 0, 0.302, 0.24], ["Sc", "8m", 0.2012, 0, 0.1698], ["Sc", "8n", 0.282, 0.3195, 0], ["Rh", "4g", 0, 0.1661, 0], ["Rh", "4i", 0, 0, 0.3619], ["Ga", "2b", 0, 0.5, 0.5], ["Ga", "2d", 0.5, 0, 0.5]], "relaxed_in": "r²SCAN", "starting_structure": "a calculated one from the Alexandria database"}, "ground_state": {"method": "r²SCAN", "program": "our DFT code", "energy_above_hull_meV_per_atom": 36, "magnetic_order": "none"}, "run_times": {"this_property": ["Our DFT code, r²SCAN single point with Bader charges (18 atoms, 256 k-points): 18 s on 16 vCPUs (AMD EPYC)."]}}